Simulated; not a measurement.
{"formula": "KCeVWO6", "space_group": "Cm", "property": "relaxed structure and formation energy", "method": {"name": "r²SCAN+U (U = 1 eV on Ce, 1 eV on V and 3 eV on W)", "program": "dft", "known_error": "On oxides and halides of Ce and uranium in our tests, it missed measured formation enthalpies by 0.04 eV per atom on average."}, "notes": ["A learned potential took the relaxation's first steps, and DFT finished it. No distortion of lower symmetry was looked for, except any that an order of spins or orbitals brings, so the crystal may be unstable against one.", "The values with spin–orbit coupling rest on a further run, with no atom moved and the spins started along c. All the others leave it out.", "The hull is built from a list of measured and predicted phases of these elements, in the same method. Most of those were relaxed by a learned potential and then loosely by DFT, which in a few left the potential's cell as it was.", "The energies of the metals with a U, and of O₂, F₂ and Cl₂, each have a shift that is fitted to measured formation enthalpies.", "A label such as O1 counts that element's sites, in the structure's order.", "The formation energy is relative to bcc K, Ce's fitted energy, V's fitted energy, W's fitted energy and O₂'s fitted energy.", "Its gap is called direct or indirect in the zone of the magnetic cell, which is twice as large as the crystal's primitive cell and folds its bands.", "The formation energy isn't corrected for spin–orbit coupling.", "In our tests on oxides, the gap in r²SCAN with a U missed measured ones by 0.5 eV on average, and was about as often too wide as too narrow.", "r²SCAN+U can choose the wrong magnetic order, or give one to a crystal that really has none.", "With a U, an order of the d orbitals can distort a crystal far more than it really does."], "caution": "Some of these results are doubtful; see the notes after them.", "structure": {"cell": {"a": 9.647, "b": 5.606, "c": 5.602, "beta": 125.45}, "sites": [["K", "2a", 0, 0, 0], ["Ce", "2a", 0.4974, 0, 0.4868], ["V", "2a", 0.7511, 0, 0.2509], ["W", "2a", 0.2484, 0, 0.7483], ["O", "2a", 0.0083, 0, 0.5506], ["O", "2a", 0.4913, 0, 0.9143], ["O", "4b", 0.22, 0.252, 0.4897], ["O", "4b", 0.2826, 0.2319, 0.0334]], "relaxed_in": "r²SCAN+U (U = 1 eV on Ce, 1 eV on V and 3 eV on W)", "before_relaxation": {"source": "a calculated one from the Alexandria database", "space_group": "F-43m", "cell": {"a": 8.027}, "sites": [["K", "4a", 0, 0, 0], ["Ce", "4b", 0.5, 0.5, 0.5], ["V", "4c", 0.25, 0.25, 0.25], ["W", "4d", 0.75, 0.75, 0.75], ["O", "24g", 0.5072, 0.25, 0.25]]}}, "values": {"formation_energy_eV_per_atom": -2.708, "energy_above_hull_meV_per_atom": 46, "band_gap_eV": 0.66, "gap_is_direct": false, "least_direct_gap_eV": 0.84, "density_g_per_cm3": 6.86, "volume_Å3_per_atom": 12.34, "magnetic_order": "antiferromagnetic", "kind_of_order_is_decided_in_this_method": true, "net_moment_μB_per_formula_unit": 0.0, "band_gap_with_spin_orbit_eV": 0.64, "dimensions_of_bonding": 3, "is_polar": true, "nearest_neighbours_Å": {"W–O": 1.9, "V–O": 2.04, "Ce–O": 2.43, "K–O": 2.56}, "neighbours": {"K": "12 O at 2.56 to 3.04 Å [distorted KO₁₂ cuboctahedron]", "Ce": "11 O at 2.43 to 3.07 Å [1 more O at 3.17 Å]", "V": "6 O (1 at 2.04, 4 at 2.07 and 1 at 2.09 Å) [VO₆ octahedron, angles 84 to 93°]", "W": "6 O (1 at 1.90, 4 at 1.93 and 1 at 1.96 Å) [WO₆ octahedron, angles 85 to 94°]", "O1": "1 W at 1.90 Å, 1 V at 2.04 Å (W–O–V 166°), 2 K at 2.56 and 3.04 Å and 2 Ce at 2.82 Å", "O2": "1 W at 1.96 Å, 1 V at 2.09 Å (W–O–V 155°), 1 Ce at 2.43 Å and 2 K at 2.84 Å", "O3 and O4": "1 W at 1.93 Å, 1 V at 2.07 Å (W–O–V 164 to 166°), 2 Ce (1 at 2.52 to 2.55 and 1 at 3.03 to 3.07 Å) and 2 K at 2.67 to 2.93 Å"}, "shortest_distances_of_other_pairs_Å": {"Ce–W": 3.37, "Ce–V": 3.39, "K–W": 3.41, "K–V": 3.41, "V–W": 3.91, "K–Ce": 3.91}, "lowest_mixture_of_other_formulas": [{"formula": "CeVO3", "space_group": "P2_1/c", "share_of_atoms": 0.389, "formation_energy_eV_per_atom": -3.247, "structure_is_from": "the Materials Project"}, {"formula": "K2WO4", "space_group": "C2/m", "share_of_atoms": 0.272, "formation_energy_eV_per_atom": -2.314, "structure_is_from": "the Materials Project"}, {"formula": "KCeW2O8", "space_group": "C2/m", "share_of_atoms": 0.267, "formation_energy_eV_per_atom": -2.706, "structure_is_from": "the Materials Project"}, {"formula": "V2O3", "space_group": "Ibca", "share_of_atoms": 0.056, "formation_energy_eV_per_atom": -2.515, "structure_is_from": "the Materials Project"}, {"formula": "W", "share_of_atoms": 0.017}], "energy_above_that_mixture_meV_per_atom": 46}, "notes_on_the_results": {"notes": ["The crystal's relaxation began in space group F-43m with 10 atoms in the primitive cell, and didn't keep that symmetry.", "Through its 11 O, Ce shares faces with 3 V and 3 W, edges with 1 V and 1 W, and corners with 10 Ce. Through its 6 O, V shares faces with 3 Ce, an edge with 1 Ce, and corners with 6 W. Through its 6 O, W shares faces with 3 Ce, an edge with 1 Ce, and corners with 6 V. That count leaves out K.", "Another structure of this formula, one from the Materials Project in space group F-43m, lies 19 meV per atom above the crystal.", "The lowest calculated mixture of competing phases rests on the fitted energy of W, with which that metal's compounds are usually off by 0.1 eV for each of its atoms, and seldom by over 0.3. Alloys and other metal-rich compounds of W are left out in r²SCAN+U, and one of them might lower the mixture.", "Occupations of the f and d shells' natural orbitals, out of 1 for each spin, with U = 1 eV on Ce and 1 eV on V and 3 eV on W: Ce, majority 1.00, 0.03 × 3, 0.02, 0.01 × 2 and minority 0.02 × 3, 0.01 × 4; V, majority 0.90, 0.88, 0.86, 0.18 × 2 and minority 0.16, 0.15, 0.06 × 3; W, majority 0.41, 0.39 × 2, 0.37 × 2 and minority 0.39, 0.38, 0.37, 0.36, 0.30.", "The electrons with a U may settle in several states, and this is the lowest that a search found in this cell. The orbitals with a U have less symmetry than the starting structure, and the atoms were free to follow. The moment on Ce is the spin alone, without the orbital moment, which opposes the spin and is usually larger."]}, "run_times": {"relaxation_and_ground_state": ["The learned potential PET-OMat, first guess at the structure, which DFT may not use (10 atoms): 11 s on 4 vCPUs (AMD EPYC).", "r²SCAN+U single point, 29 runs: from 12 s (10 atoms, 5×5×5 k-mesh, light settings) to 2.0 min (20 atoms, 64 k-points, spin-polarised, light settings) on 4 vCPUs (Intel Xeon), summing to 24 min.", "r²SCAN+U single point, 14 runs (spin-polarised): from 15 s (20 atoms, 63 k-points, light settings) to 6.2 min (20 atoms, 150 k-points) on 16 vCPUs (Intel Xeon), summing to 13 min.", "r²SCAN+U search for the lowest filling of the orbitals, 3 runs (spin-polarised, light settings): from 70 s to 4.1 min (both of those: 10 atoms, 3×3×3 k-mesh) on 4 vCPUs (Intel Xeon), summing to 9.2 min.", "r²SCAN+U relaxation, 4 runs (spin-polarised): from 96 s (10 atoms, 7×7×7 k-mesh, 6 steps) to 22 min (20 atoms, 150 k-points, 13 steps) on 16 vCPUs (Intel Xeon), summing to 42 min.", "r²SCAN+U relaxation, 2 runs (10 atoms): 50 s (7×7×7 k-mesh, 3 steps) and 75 s (6×6×6 k-mesh, 7 steps) on 4 vCPUs (Intel Xeon).", "r²SCAN+U single point with band energies, 4 runs (20 atoms, spin-polarised): from 79 s (60 k-points, bands at 13 k-points) to 3.0 min (150 k-points, bands at 165 k-points) on 16 vCPUs (Intel Xeon), summing to 8.1 min.", "r²SCAN+U+SOC single point with band energies (20 atoms, 60 k-points, bands at 13 k-points): 3.7 min on 16 vCPUs (Intel Xeon).", "Together these used 20 vCPU-hours."]}}